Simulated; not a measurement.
{"formula": "Rb2LiPuCl6", "space_group": "Fm-3m", "property": "magnetic ground state among collinear orders", "method": {"name": "r²SCAN+rVV10", "program": "dft", "known_error": "On compounds of Ce, Yb and the actinides in our tests, it told rightly whether a magnet has a net moment or is an antiferromagnet in 29 of 41, and gave moments to 30 of 43 that have no magnetic order."}, "notes": ["The moments are spins alone, and a site's is that within a sphere whose radius is about 0.4 of its atom's shortest bond.", "The values with spin–orbit coupling rest on a further run, with no atom moved and the spins started along c. All the others leave it out. A small change in an actinide's spin doesn't show that the coupling matters little.", "A partly filled 5f shell has several states in r²SCAN, and a calculation can end in one that is up to 0.1 eV per atom above the lowest, with another gap and another ranking of the magnetic orders.", "The moments on plutonium are the spins alone, without the orbital moment, which opposes the spin and is usually as large or larger. The real moments on plutonium, and their order, may be quite different, or they may vanish. With five 5f electrons plutonium's real moment is about 1 μB at most, and with six it is zero, so a larger spin here doesn't mean a larger real moment.", "r²SCAN puts the filled 5f levels of plutonium too high and the empty ones too low, so the real gap may be much wider than r²SCAN's, as it was by 1.5 to 2 eV in our tests of three dioxides.", "With spin–orbit coupling a gap in r²SCAN+rVV10 is usually too narrow, so it needn't be nearer the real one than the gap without."], "caution": "Some of these results are doubtful; see the notes after them.", "structure": {"cell": {"a": 10.391}, "sites": [["Rb", "8c", 0.25, 0.25, 0.25], ["Li", "4a", 0, 0, 0], ["Pu", "4b", 0.5, 0.5, 0.5], ["Cl", "24e", 0.2416, 0, 0]], "relaxed_in": "r²SCAN+rVV10", "starting_structure": "a calculated one from the Alexandria database"}, "values": {"magnetic_order": "antiferromagnetic", "kind_of_order_is_decided_in_this_method": false, "net_moment_μB_per_formula_unit": 0.0, "site_moments_μB": {"Pu": [4.67, -4.67]}, "with_spin_orbit": {"sizes_of_spin_moments_μB": {"Pu": 4.5}}, "without_it_on_the_same_k_points": {"sizes_of_spin_moments_μB": {"Pu": 4.67}}, "list_of_orders": [{"order": "parallel spins", "energy_meV_per_magnetic_atom": 0}, {"order": "spins opposed in all of the Pu–Pu pairs at 7.32 Å", "energy_meV_per_magnetic_atom": 0.7}, {"order": "the ground state's order (spins opposed in half of the Pu–Pu pairs at 7.32 Å)", "energy_meV_per_magnetic_atom": 0.7}]}, "ground_state": {"method": "r²SCAN+rVV10", "program": "dft", "energy_above_hull_meV_per_atom": 38}, "notes_on_the_results": {"notes": ["By their coarse meshes of k-points, the list's energies can be several meV off.", "The magnetic order is undecided, since the states that were compared may fill their orbitals differently. The values are for the one that ends lowest. Spins are opposed in 2/3 of the Pu–Pu pairs at 7.35 Å and in none at 10.39 Å. The spins form alternating (100) layers, 5.2 Å apart. With its spins parallel, the net moment is 5.00 μB per formula unit, which counts the spin outside the spheres too.", "This is the lowest state found from ten collinear starts. The list's distances and energies, per Pu, are from rougher runs with fewer k-points, on one structure close to the final one. With the full k-points, this state lies 22 meV per Pu below parallel spins.", "Parallel spins weren't found with it split alike, so the difference between the two isn't a coupling of spins alone.", "A distortion to a lower symmetry shifts atoms by up to 0.01 Å, which is averaged out in the structure that is given.", "The spins lie far apart for so large a coupling. So the final difference probably comes from a distortion or a state that only one of the orders reached."]}}